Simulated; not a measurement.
{"formula": "TlLaSe2", "space_group": "P6_3/mmc", "property": "band gap", "method": {"name": "HSE06, without phonons or spin–orbit coupling, but for the values that name the coupling", "program": "dft", "known_error": "In our tests on 150 semiconductors to which it gave 1 to 4 eV, HSE06 missed the measured gap by 0.3 eV on average, and was up to about 1 eV too narrow in ionic ones."}, "notes": ["The change that spin–orbit coupling makes to the gap is from HSE06 made self-consistent with it."], "structure": {"cell": {"a": 4.373, "c": 15.337}, "sites": [["Tl", "2c", "1/3", "2/3", 0.25], ["La", "2a", 0, 0, 0], ["Se", "4f", "1/3", "2/3", 0.6071]], "relaxed_in": "r²SCAN+rVV10", "starting_structure": "a calculated one from the Alexandria database"}, "values": {"band_gap_eV": 2.2, "gap_type": "indirect", "valence_top_at": "Γ", "conduction_bottom_at": "M", "least_direct_gap_eV": 2.8, "least_direct_gap_at": "M", "band_gap_with_spin_orbit_eV": 2.16, "least_direct_gap_with_spin_orbit_eV": 2.77}, "ground_state": {"method": "r²SCAN+rVV10", "program": "dft", "energy_above_hull_meV_per_atom": 7, "band_gap_eV": 1.96, "band_gap_with_spin_orbit_eV": 1.83, "magnetic_order": "none"}, "notes_on_the_results": {"notes": ["The remaining notes are on the crystal's structure and ground state.", "The crystal lies 7 meV per atom above another structure of this formula, one built by analogy with a form of TlPrSe₂, in space group R-3m."]}, "run_times": {"this_property": ["HSE06 single point with band energies, 2 runs (8 atoms): 14 s (32 k-points, bands at 1 k-point) and 42 s (54 k-points, bands at 4 k-points) on 16 vCPUs (Intel Xeon).", "HSE06+SOC single point with band energies (8 atoms, 32 k-points, bands at 1 k-point): 3.2 min on 16 vCPUs (Intel Xeon).", "Together these used 66 vCPU-minutes."]}}